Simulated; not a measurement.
{"formula": "Pd3VTe8", "space_group": "C2/m", "property": "relaxed structure and formation energy", "method": {"name": "r²SCAN+rVV10", "program": "dft", "known_error": "On layered crystals in our tests, it missed measured formation enthalpies by 0.08 eV per atom and volumes by 1.9% on average. Its competing phases and elements may have used any of our builds. Put on one zero, their energies agreed within 0.13 meV per atom in nine of ten, but about one magnetic run in fifty ended in another state."}, "notes": ["A learned potential took the relaxation's first steps, and DFT finished it. No distortion of lower symmetry was looked for, except any that an order of spins or orbitals brings, so the crystal may be unstable against one.", "The values with spin–orbit coupling rest on a further run, with no atom moved and the spins started along c. All the others leave it out.", "The hull is built from a list of measured and predicted phases of these elements, in the same method. Most of those were relaxed by a learned potential and then loosely by DFT, which in a few left the potential's cell as it was.", "In our tests the cohesive energies of 22 transition metals missed by 0.4 eV per atom on average, and a compound carries its elements' errors in proportion.", "The states at the Fermi level are averaged over about 0.1 eV.", "A label such as Pd1 counts that element's sites, in the structure's order.", "The formation energy is relative to fcc Pd (ferromagnetic in r²SCAN+rVV10, unlike the real metal; the moments lower that metal by about 10 meV per Pd atom), bcc V and trigonal Te.", "Our list of phases has no other structure of this formula, so none was compared.", "r²SCAN+rVV10 can give a metal moments that are too large, or that the real one lacks, and can choose the wrong order."], "values": {"formation_energy_eV_per_atom": -0.347, "energy_above_hull_meV_per_atom": 51, "cohesive_energy_eV_per_atom": 3.54, "band_gap_eV": 0.0, "states_at_fermi_level_per_eV_per_atom": 0.47, "unenhanced_sommerfeld_coefficient_mJ_per_K2_per_mol_of_atoms": 1.11, "density_g_per_cm3": 7.68, "volume_Å3_per_atom": 25.08, "magnetic_order": "antiferromagnetic", "kind_of_order_is_decided_in_this_method": true, "net_moment_μB_per_formula_unit": 0.0, "formation_energy_with_spin_orbit_eV_per_atom": -0.345, "band_gap_with_spin_orbit_eV": 0.0, "states_at_fermi_level_with_spin_orbit_per_eV_per_atom": 0.46, "dimensions_of_bonding": 2, "is_polar": false, "nearest_neighbours_Å": {"Pd–Te": 2.69, "V–Te": 2.7}, "neighbours": {"Pd1": "6 Te (2 at 2.69 and 4 at 2.73 Å) [PdTe₆ octahedron, angles 85 to 95°]", "Pd2": "6 Te (4 at 2.69 and 2 at 2.75 Å) [PdTe₆ octahedron, angles 83 to 97°]", "V": "6 Te (2 at 2.70 and 4 at 2.73 Å) [VTe₆ octahedron, angles 85 to 95°]", "Te1": "2 Pd at 2.69 Å and 1 V at 2.70 Å", "Te2": "3 Pd at 2.69 Å", "Te3": "1 V at 2.73 Å and 2 Pd at 2.73 and 2.75 Å"}, "lowest_mixture_of_other_formulas": [{"formula": "PdTe2", "space_group": "P-3m1", "share_of_atoms": 0.75, "formation_energy_eV_per_atom": -0.349, "structure_is_from": "the Materials Project"}, {"formula": "VTe2", "space_group": "Pa-3", "share_of_atoms": 0.25, "formation_energy_eV_per_atom": -0.547, "structure_is_by_analogy": true}], "energy_above_that_mixture_meV_per_atom": 51}, "structure": {"cell": {"a": 10.808, "b": 8.044, "c": 8.786, "beta": 128.01}, "sites": [["Pd", "2a", 0, 0, 0], ["Pd", "4f", 0.25, 0.25, 0.5], ["V", "2b", 0, 0.5, 0], ["Te", "4i", 0.2045, 0, 0.6639], ["Te", "4i", 0.2942, 0, 0.3341], ["Te", "8j", 0.053, 0.2501, 0.8366]], "relaxed_in": "r²SCAN+rVV10", "before_relaxation": {"source": "a calculated one from the Alexandria database", "space_group": "C2/m", "cell": {"a": 10.891, "b": 8.109, "c": 8.866, "beta": 127.84}, "sites": [["Pd", "2a", 0, 0, 0], ["Pd", "4f", 0.25, 0.25, 0.5], ["V", "2b", 0, 0.5, 0], ["Te", "4i", 0.2069, 0, 0.6672], ["Te", "4i", 0.2935, 0, 0.3328], ["Te", "8j", 0.0514, 0.2523, 0.8366]]}}, "notes_on_the_results": {"notes": ["Through its 6 Te, each Pd shares edges with 4 Pd and 2 V. Through its 6 Te, V shares edges with 6 Pd.", "The strongest bonds, judged by their lengths, form layers, and the shortest contact between those is Te–Te at 3.36 Å."]}, "run_times": {"relaxation_and_ground_state": ["The learned potential PET-OMat, first guess at the structure, which DFT may not use (12 atoms): 8 s on 4 vCPUs (AMD EPYC).", "r²SCAN+rVV10 single point (12 atoms, 36 k-points, spin-polarised): 24 s on 4 vCPUs (Intel Xeon).", "r²SCAN+rVV10 single point, 9 runs (light settings): from 8 s (12 atoms, 150 k-points) to 1.7 min (24 atoms, 96 k-points, spin-polarised) on 16 vCPUs (Intel Xeon), summing to 5.0 min.", "r²SCAN+rVV10 relaxation, 4 runs (spin-polarised): from 54 s (12 atoms, 144 k-points, 7 steps) to 2.4 min (24 atoms, 144 k-points, 4 steps) on 16 vCPUs (Intel Xeon), summing to 6.4 min.", "r²SCAN+rVV10 single point with band energies (24 atoms, 144 k-points, bands at 113 k-points, spin-polarised): 1.9 min on 16 vCPUs (Intel Xeon).", "r²SCAN+rVV10 single point with density of states (24 atoms, 36 k-points, 288-point k-mesh for the density of states, spin-polarised): 73 s on 16 vCPUs (Intel Xeon).", "r²SCAN+rVV10+SOC single point with density of states (24 atoms, 36 k-points, 288-point k-mesh for the density of states): 5.7 min on 16 vCPUs (Intel Xeon).", "Together these used 5.4 vCPU-hours."]}}